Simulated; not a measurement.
{"material": "amorphous Si₆₉Mg₂₃B₈ oxynitride with 5% N", "nominal_atomic_percent": {"B": 2.98, "Mg": 8.56, "N": 3.14, "O": 59.66, "Si": 25.67}, "how_its_cells_were_made": "The learned potential PET-MAD-S 1.6 cooled 6 melts of about 99 atoms (starting temperature 3800 to 4300 K) at 110 to 120 K/ps, with its pressure corrected to DFT's, to 45% of their starting temperature, and then to 300 K in a few ps. VASP, in r²SCAN+rVV10 without spin, then relaxed each glass's atoms and volume at 0 K. Springs kept the hot anions from pairing. So fast a quench leaves more disorder than a real glass has, and the composition may really crystallise or unmix.", "cell": "Number 6 of 6. One cell's values scatter about the glass's.", "atoms_in_the_cell": {"B": 3, "Mg": 9, "N": 3, "O": 59, "Si": 25}, "structure": {"method": "A learned potential's quench, last relaxed in r²SCAN+rVV10 by our DFT code.", "cubic_cell_side_angstrom": 10.892, "positions_angstrom": {"B": [[9.28, 2.11, 7.13], [0.02, 1.53, 4.95], [8.44, 7.12, 5.11]], "Mg": [[6.5, 9.17, 5.96], [0.19, 10.31, 2.66], [3.41, 6.06, 1.02], [0.16, 6.46, 5.29], [4.99, 6.57, 4.35], [9.11, 10.68, 5.42], [4.49, 2.99, 8.11], [2.78, 9.74, 0.05], [5.29, 4.6, 10.35]], "N": [[1.49, 1.77, 5.5], [4.09, 8.05, 5.45], [5.36, 5.08, 5.73]], "O": [[6.12, 8.75, 0.34], [2.17, 3.46, 3.33], [7.51, 5.35, 7.43], [2.42, 5.3, 5.27], [4.02, 2.76, 4.91], [10.43, 1.38, 1.64], [5.42, 2.61, 9.79], [5.85, 2.46, 6.53], [3.29, 0.8, 7.69], [10.04, 6.6, 1.57], [8.03, 1.6, 7.53], [9.24, 6.77, 6.26], [6.34, 2.96, 1.33], [10.58, 2.61, 4.04], [6.42, 3.36, 4.01], [1.73, 9.67, 9.42], [6.54, 0.55, 0.32], [9.27, 6.94, 4.01], [5.72, 10.82, 7.32], [1.24, 5.12, 0.95], [3.0, 6.46, 7.53], [1.61, 2.52, 0.47], [3.0, 1.01, 3.32], [4.17, 1.59, 0.95], [5.47, 6.17, 0.66], [5.14, 7.86, 2.65], [0.89, 4.1, 9.44], [5.6, 7.18, 7.45], [1.47, 10.77, 1.15], [9.97, 9.61, 8.94], [0.71, 5.1, 6.99], [7.15, 0.29, 5.3], [2.59, 8.87, 3.41], [3.48, 5.78, 2.98], [9.91, 3.09, 7.84], [2.59, 10.23, 5.71], [9.78, 5.57, 8.66], [9.61, 9.09, 2.48], [2.89, 3.72, 7.45], [3.85, 8.99, 7.92], [9.92, 3.99, 1.98], [9.8, 1.55, 6.02], [8.27, 7.62, 8.64], [7.59, 7.29, 1.97], [3.33, 4.51, 10.69], [0.14, 0.87, 9.95], [3.09, 7.99, 0.97], [5.26, 4.79, 8.47], [5.68, 1.07, 3.0], [4.17, 10.12, 1.79], [7.2, 7.56, 5.07], [0.69, 0.16, 7.47], [0.74, 5.6, 3.42], [1.22, 7.99, 5.45], [4.72, 10.45, 9.73], [8.27, 2.0, 2.82], [8.34, 9.5, 6.83], [7.36, 9.93, 9.26], [10.71, 0.21, 4.37]], "Si": [[4.31, 10.49, 8.13], [10.87, 5.3, 1.97], [2.28, 5.02, 3.71], [6.24, 10.09, 10.37], [5.41, 3.49, 5.27], [5.63, 1.9, 0.28], [1.81, 4.0, 10.76], [2.61, 2.25, 4.32], [0.73, 1.17, 0.53], [3.71, 8.64, 2.3], [8.53, 9.21, 8.39], [8.69, 6.35, 7.78], [2.39, 5.08, 6.89], [6.14, 7.46, 1.33], [6.71, 2.33, 2.81], [9.8, 2.5, 2.65], [2.56, 8.73, 5.07], [9.11, 7.6, 2.47], [4.06, 7.62, 7.07], [6.76, 1.08, 6.63], [5.91, 5.56, 7.24], [1.98, 0.55, 6.59], [0.46, 10.47, 8.98], [4.23, 0.75, 2.34], [10.78, 4.38, 8.23]]}}, "density": {"method": "The volume that VASP's r²SCAN+rVV10 gave after the learned potential's quench.", "known_error": "It was 4% from the measured density (root mean square) in 45 oxide glasses and dense films.", "g_per_cm3": 2.49}, "thermal_conductivity": {"method": "Calculated by the harmonic theory of Allen and Feldman, in r²SCAN+rVV10 without spin, by our plane-wave PAW DFT code. That relaxed the cell's atoms again at its volume, to 0.003 eV/Å, and found its force constants by perturbation theory, at 500 eV and Γ. They were interpolated to 4×4×4 wavevectors, with the long-ranged forces of the Born charges. A mode's diffusivity sums its couplings to the others by the heat flux, and we gave that sum's delta function a Gaussian's standard deviation of 1.5 meV, which is four spacings of the lower half of the modes. The modes have Bose–Einstein statistics, and the structure is frozen at every temperature. Anharmonicity, the long free paths of sound waves, any electrons' heat and a film's interfaces are left out.", "known_error": "It usually reads low, and it failed its check on films. For about 55 bulk oxide glasses at room temperature, it gave a median 0.8 of the measured value, and 0.65 to 1.1 for eight in ten. About a quarter of those were measured as diffusivities, which we multiplied by our own heat capacities. For 19 oxide and nitride films the median was 0.8 too, but that range was 0.5 to 1.6, and it predicted the changes between one laboratory's films no better than assuming none. In–Zn and In–Ga–Zn oxides read 0.45 to 0.75, and no oxide of Hf or Zr could be checked. Other temperatures are nearly unchecked, and the cold values can be much lower still, as Si₃N₄'s was at 100 K.", "at_300_k_w_per_m_k": 0.953, "along_x_y_and_z_at_300_k_w_per_m_k": [1.0, 0.92, 0.937], "by_temperature_w_per_m_k": {"100 K": 0.449, "150 K": 0.647, "200 K": 0.784, "250 K": 0.881, "300 K": 0.953, "400 K": 1.05, "500 K": 1.11, "600 K": 1.15}}, "dielectric_response": {"method": "Perturbation theory in r²SCAN+rVV10 by our DFT code, on a shifted 2×2×2 mesh, with the ions' part from the harmonic modes at Γ. One soft mode can dominate that part in a cell.", "known_error": "These weren't themselves checked against measurements. In 356 oxide cells both constants were a median 2% above those of a method in VASP, whose static constant erred by about 25% against measured oxides. That one was 1.6 to 1.8 times too high for five of nine films with much La or Zr, and only 0.4 to 0.6 of the four highest measured constants, those of Nb₂O₅, SrTa₂O₆, LaLuO₃ and a bismuth borate.", "electronic_dielectric_constant": 2.41, "static_dielectric_constant": 5.79, "mean_born_charges_e": {"B": 2.26, "Mg": 2.03, "N": -1.94, "O": -1.68, "Si": 3.19}}, "run_times": ["r²SCAN+rVV10 relaxation, perturbation theory with a field and Allen–Feldman sums in our DFT code (99 atoms): 403 s on 16 vCPUs (AMD EPYC)."]}